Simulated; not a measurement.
{"material": "NiAl(110) on CaO(001) (rock salt structure)", "family": "metal films on oxides and halides", "design": {"metal": "NiAl(110)", "substrate": "CaO(001)"}, "interface": "NiAl(110) on CaO(001) (rock salt structure)", "metal_structure": "caesium chloride", "model": "A clean film on a clean face, at 0 K. It is strained to a common cell with at least six of its atoms to a layer, and never to a smaller one or a multiple of that, even where the two lattices match, so it usually meets the face at many different sites. The work of adhesion is the work to part them, or twice the metal's surface energy if that is less. The contact angle follows from it by the Young–Dupré equation.", "method": "r²SCAN+rVV10 with PAW at 450 eV, in the DFT code. The learned potential PET-MAD searched for the face's reconstruction and the film's placing, and DFT relaxed the lowest that it found, with the ceramic's lower half held and the film's outer layers rigid. There is no dipole correction. Each material's crystal and surface energy, and an insulator's band edges, were calculated once beforehand, and aren't among this design's timed runs.", "check_against_measurements": {"summary": "The work of adhesion was compared with published wetting, mostly read at second hand (Harding 1970, Ogino 1973, Li 1992, Gladkikh 2015, and others). Nearly all is of liquid drops, whose works were divided by 0.78, the median ratio of the liquids' measured tensions to the calculated surface energies. On 46 pairs, changes were 0.73 J/m² off, against 0.84 for predicting none, but changes of substrate alone were no better than predicting none, and Fe, Co and Ni on silica came out about 1 J/m² too low. So the least change is supported only for a change of metal. A single contact angle, fitted to all pairs, does better, at 0.60. Pairs that reacted in the laboratory were left out, though some are allowed here, such as Ti on MgO. The angle was not scored, and the height and the barrier are unchecked. Three pairs that were found later, on Y₂O₃ and BaTiO₃, were missed by 0.4 to 0.6 J/m², and leave those figures nearly as they are. Only 16 of the listed crystals were compared, so the rest are unchecked, as are films of Sb, Bi and compounds.", "properties": {"work of adhesion": {"bar": "missed, with an error in a change of 0.73 J/m² where at most 0.45 was allowed, and 73% of signs right where 80% were needed", "least_change_taken_as_resolved": "0.8 J/m²"}}, "failed": {"a work of adhesion's change between two substrates": "an error in a change of 0.68 J/m², against a bar of 0.45 and 0.60 for predicting no change"}}, "warnings": ["The film is perfectly ordered, and none of its elements is let gather at a face. Its contact angle is only formal."], "work_of_adhesion_J_per_m2": 1.0, "work_to_part_J_per_m2": 1.0, "work_to_part_before_sides_relax_J_per_m2": 1.94, "work_to_part_by_PET_MAD_J_per_m2": 0.61, "given_back_as_sides_relax_J_per_m2": {"film": 0.51, "ceramic": 0.43}, "contact_angle_degrees": 120, "metal_surface_energy_J_per_m2": 2.0, "ceramic_surface_energy_mean_of_both_faces_J_per_m2": 0.93, "first_layer_above_highest_ceramic_atom_angstrom": 2.48, "first_layer_to_nearest_ceramic_atom": {"Al–Ca": {"least_angstrom": 3.04, "mean_angstrom": 3.11, "film_atoms": 6, "film_atoms_near_the_least": 6, "near_means_within_angstrom": 0.35}, "Al–O": {"least_angstrom": 1.91, "mean_angstrom": 2.78, "film_atoms": 6, "film_atoms_near_the_least": 3, "near_means_within_angstrom": 0.35}, "Ni–Ca": {"least_angstrom": 2.9, "mean_angstrom": 3.18, "film_atoms": 6, "film_atoms_near_the_least": 3, "near_means_within_angstrom": 0.35}, "Ni–O": {"least_angstrom": 3.19, "mean_angstrom": 3.41, "film_atoms": 6, "film_atoms_near_the_least": 5, "near_means_within_angstrom": 0.35}}, "in_the_top_angstrom_of_a_cell_of_the_bare_face": "1 Ca and 1 O", "area_angstrom2": 68.5, "film_principal_strains": [0.0244, -0.0342], "angle_as_laid_between_film_shortest_in_plane_bond_and_face_shortest_repeat_degrees": 26.6, "k_mesh": [5, 2, 1], "electron_barrier_with_HSE06_edges_eV": 2.18, "ceramic_HSE06_gap_on_its_mesh_eV": 5.31, "barrier_range_over_the_middle_atoms_eV": 0.98, "barrier_definition": "The bulk's HSE06 conduction edge, lined up on the electrostatic potential at the slab's middle atoms, less the slab's r²SCAN+rVV10 Fermi level. The range is the span of those atoms' line-ups. That span is between single sites of a thin, relaxed slab, and isn't the mean's error. In 173 test designs the innermost atoms alone moved the mean by at most about 0.25 eV.", "bulk_HSE06_and_r2SCAN_edges_seconds_on_16_CPUs": 8, "crystals": ["NiAl is indexed in Pm-3m, with a = 2.857 Å, as DFT relaxed it. It started from the Crystallography Open Database's entry 9008802, which PET-MAD relaxed first."], "structure_relaxed_by_PET_MAD": {"cell_angstrom": [[3.38, 3.38, 0.0], [-10.139, 10.139, 0.0], [0.0, 0.0, 27.164]], "elements": ["Ca", "Ca", "Ca", "Ca", "Ca", "Ca", "O", "O", "O", "O", "O", "O", "Ca", "Ca", "Ca", "Ca", "Ca", "Ca", "O", "O", "O", "O", "O", "O", "Ca", "Ca", "Ca", "Ca", "Ca", "Ca", "O", "O", "O", "O", "O", "O", "Ca", "Ca", "Ca", "Ca", "Ca", "Ca", "O", "O", "O", "O", "O", "O", "Al", "Al", "Al", "Al", "Al", "Al", "Ni", "Ni", "Ni", "Ni", "Ni", "Ni", "Al", "Al", "Al", "Al", "Al", "Al", "Ni", "Ni", "Ni", "Ni", "Ni", "Ni", "Al", "Al", "Al", "Al", "Al", "Al", "Ni", "Ni", "Ni", "Ni", "Ni", "Ni", "Al", "Al", "Al", "Al", "Al", "Al", "Ni", "Ni", "Ni", "Ni", "Ni", "Ni"], "positions_angstrom": [[-5.07, 8.449, 5.5], [-5.07, 11.829, 5.5], [-1.69, 5.069, 5.5], [-1.69, 8.449, 5.5], [-8.45, 11.829, 5.5], [1.69, 5.069, 5.5], [-6.76, 10.139, 5.522], [-6.76, 13.518, 5.522], [-3.38, 6.759, 5.522], [-3.38, 10.139, 5.522], [0.0, 3.379, 5.522], [-0.0, 6.759, 5.522], [-6.76, 6.76, 7.859], [-6.76, 10.139, 7.859], [-3.38, 3.38, 7.859], [-3.38, 6.76, 7.859], [0.0, 0.0, 7.859], [-0.0, 3.38, 7.859], [-5.07, 8.45, 7.859], [-8.45, 8.45, 7.859], [-1.69, 5.07, 7.859], [-5.07, 5.07, 7.859], [1.69, 1.69, 7.859], [-1.69, 1.69, 7.859], [-5.086, 8.415, 10.23], [-8.472, 8.406, 10.286], [-1.675, 5.106, 10.228], [-5.07, 5.071, 10.195], [1.69, 1.692, 10.343], [-1.667, 1.736, 10.284], [-6.833, 10.142, 10.368], [3.378, 3.382, 10.414], [-3.38, 6.762, 10.214], [-3.452, 10.158, 10.262], [0.071, 3.382, 10.368], [0.071, 6.746, 10.261], [-6.713, 6.579, 12.681], [-6.714, 9.883, 12.804], [-3.425, 3.562, 12.677], [-3.378, 6.761, 12.619], [-10.141, 10.144, 12.802], [-0.047, 3.64, 12.803], [-5.097, 8.363, 12.473], [-8.56, 8.308, 12.996], [-1.66, 5.164, 12.471], [-5.068, 5.073, 12.435], [-8.452, 11.834, 12.967], [-1.585, 1.842, 12.996], [-8.184, 15.464, 14.9], [-5.073, 15.215, 14.861], [-7.413, 19.588, 15.647], [-12.886, 20.976, 15.65], [-10.15, 20.282, 15.704], [-12.105, 25.105, 14.898], [-6.454, 17.203, 15.707], [-6.768, 13.525, 15.706], [-9.098, 17.885, 15.654], [-11.202, 22.681, 15.652], [-11.841, 18.592, 15.602], [-13.839, 23.366, 15.705], [-7.679, 17.704, 17.66], [-4.852, 17.142, 17.586], [-10.459, 18.276, 17.609], [-12.621, 22.855, 17.661], [-9.842, 22.283, 17.609], [-15.445, 23.419, 17.585], [-6.525, 15.436, 17.622], [-13.774, 25.126, 17.622], [-9.308, 15.976, 17.62], [-11.543, 20.592, 17.69], [-8.756, 19.966, 17.69], [-14.372, 21.203, 17.62], [-7.896, 15.774, 19.644], [-5.079, 15.21, 19.644], [-7.333, 19.717, 19.644], [-12.966, 20.843, 19.644], [-10.149, 20.28, 19.644], [-12.402, 24.786, 19.644], [-6.206, 17.463, 19.644], [-6.769, 13.52, 19.644], [-9.022, 18.027, 19.644], [-11.276, 22.533, 19.644], [-11.839, 18.59, 19.644], [-14.092, 23.096, 19.644], [-7.614, 17.745, 21.664], [-4.798, 17.182, 21.664], [-10.431, 18.308, 21.664], [-12.684, 22.815, 21.664], [-9.867, 22.251, 21.664], [-15.5, 23.378, 21.664], [-6.488, 15.492, 21.664], [-13.81, 25.068, 21.664], [-9.304, 16.055, 21.664], [-11.557, 20.562, 21.664], [-8.741, 19.998, 21.664], [-14.374, 21.125, 21.664]]}, "structure_relaxed_by_DFT": {"cell_angstrom": [[3.38, 3.38, 0.0], [-10.139, 10.139, 0.0], [0.0, 0.0, 27.164]], "elements": ["Ca", "Ca", "Ca", "Ca", "Ca", "Ca", "O", "O", "O", "O", "O", "O", "Ca", "Ca", "Ca", "Ca", "Ca", "Ca", "O", "O", "O", "O", "O", "O", "Ca", "Ca", "Ca", "Ca", "Ca", "Ca", "O", "O", "O", "O", "O", "O", "Ca", "Ca", "Ca", "Ca", "Ca", "Ca", "O", "O", "O", "O", "O", "O", "Al", "Al", "Al", "Al", "Al", "Al", "Ni", "Ni", "Ni", "Ni", "Ni", "Ni", "Al", "Al", "Al", "Al", "Al", "Al", "Ni", "Ni", "Ni", "Ni", "Ni", "Ni", "Al", "Al", "Al", "Al", "Al", "Al", "Ni", "Ni", "Ni", "Ni", "Ni", "Ni", "Al", "Al", "Al", "Al", "Al", "Al", "Ni", "Ni", "Ni", "Ni", "Ni", "Ni"], "positions_angstrom": [[-5.07, 8.449, 5.5], [-5.07, 11.829, 5.5], [-1.69, 5.069, 5.5], [-1.69, 8.449, 5.5], [-8.45, 11.829, 5.5], [1.69, 5.069, 5.5], [-6.76, 10.139, 5.522], [-6.76, 13.518, 5.522], [-3.38, 6.759, 5.522], [-3.38, 10.139, 5.522], [0.0, 3.379, 5.522], [0.0, 6.759, 5.522], [-6.76, 6.76, 7.859], [-6.76, 10.139, 7.859], [-3.38, 3.38, 7.859], [-3.38, 6.76, 7.859], [0.0, 0.0, 7.859], [0.0, 3.38, 7.859], [-5.07, 8.45, 7.859], [-8.45, 8.45, 7.859], [-1.69, 5.07, 7.859], [-5.07, 5.07, 7.859], [1.69, 1.69, 7.859], [-1.69, 1.69, 7.859], [-5.083, 8.415, 10.22], [-8.469, 8.404, 10.277], [-1.679, 5.106, 10.22], [-5.071, 5.07, 10.189], [1.689, 1.69, 10.337], [-1.673, 1.737, 10.277], [-6.83, 10.141, 10.352], [3.378, 3.381, 10.408], [-3.381, 6.76, 10.195], [-3.447, 10.154, 10.246], [0.068, 3.379, 10.352], [0.065, 6.746, 10.246], [-6.713, 6.583, 12.662], [-6.718, 9.896, 12.772], [-3.43, 3.559, 12.662], [-3.381, 6.761, 12.591], [-10.142, 10.141, 12.785], [-0.046, 3.625, 12.772], [-5.101, 8.368, 12.45], [-8.559, 8.302, 12.99], [-1.662, 5.155, 12.45], [-5.072, 5.071, 12.416], [-8.453, 11.831, 12.961], [-1.587, 1.84, 12.99], [-8.179, 15.471, 14.904], [-5.075, 15.211, 14.872], [-7.41, 19.585, 15.636], [-12.886, 20.974, 15.638], [-10.148, 20.279, 15.683], [-12.111, 25.089, 14.904], [-6.448, 17.208, 15.7], [-6.766, 13.521, 15.687], [-9.086, 17.878, 15.66], [-11.212, 22.682, 15.658], [-11.839, 18.589, 15.607], [-13.846, 23.353, 15.7], [-7.671, 17.702, 17.636], [-4.847, 17.136, 17.543], [-10.457, 18.274, 17.588], [-12.626, 22.857, 17.637], [-9.841, 22.285, 17.588], [-15.449, 23.424, 17.543], [-6.526, 15.434, 17.613], [-13.771, 25.126, 17.613], [-9.297, 15.965, 17.598], [-11.541, 20.599, 17.665], [-8.756, 19.959, 17.665], [-14.38, 21.214, 17.597], [-7.895, 15.774, 19.614], [-5.079, 15.21, 19.614], [-7.332, 19.717, 19.614], [-12.965, 20.843, 19.614], [-10.148, 20.28, 19.614], [-12.402, 24.786, 19.614], [-6.205, 17.463, 19.614], [-6.769, 13.52, 19.614], [-9.022, 18.027, 19.614], [-11.275, 22.533, 19.614], [-11.838, 18.59, 19.614], [-14.092, 23.096, 19.614], [-7.614, 17.745, 21.634], [-4.797, 17.182, 21.634], [-10.43, 18.308, 21.634], [-12.683, 22.815, 21.634], [-9.867, 22.251, 21.634], [-15.5, 23.378, 21.634], [-6.487, 15.492, 21.634], [-13.81, 25.068, 21.634], [-9.303, 16.055, 21.634], [-11.557, 20.562, 21.634], [-8.74, 19.998, 21.634], [-14.373, 21.125, 21.634]]}, "notes_on_the_results": {"warnings": ["The ceramic's top, from which the height is taken, is at its highest O, and 0.37 Å above the bare face's. Of the atoms in its outer 1 Å, 3 of 6 O have risen by 0.37 to 0.39 Å, 3 of 6 Ca have risen by 0.15 to 0.17 Å and 3 of 6 O have sunk by 0.15 to 0.18 Å. The rest have kept their heights within 0.1 Å."]}, "run_times": ["search of a film's placings with PET-MAD (96 atoms): 61 s on 16 vCPUs (Intel Xeon).", "r²SCAN+rVV10 relaxation of a slab, 5 runs (48 to 96 atoms): 37 to 229 s each on 16 vCPUs (AMD EPYC, Intel Xeon).", "r²SCAN+rVV10 levels of a slab (96 atoms): 49 s on 16 vCPUs (AMD EPYC)."]}